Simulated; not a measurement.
{"formula": "BaAlSn3", "space_group": "I4mm", "property": "relaxed structure and formation energy", "method": {"name": "r²SCAN", "program": "dft", "known_error": "On alloys and other crystals with few anions or none in our tests, it missed measured formation enthalpies by 0.05 eV per atom and volumes by 1.5% on average. Its competing phases and elements may have used any of our builds. Put on one zero, their energies agreed within 0.13 meV per atom in nine of ten, but about one magnetic run in fifty ended in another state."}, "notes": ["A learned potential took the relaxation's first steps, and DFT finished it. No distortion of lower symmetry was looked for, except any that an order of spins or orbitals brings, so the crystal may be unstable against one.", "The values with spin–orbit coupling rest on a further run, with no atom moved. All the others leave it out.", "The hull is built from a list of measured and predicted phases of these elements, in the same method. Most of those were relaxed by a learned potential and then loosely by DFT, which in a few left the potential's cell as it was.", "The states at the Fermi level are averaged over about 0.1 eV.", "A label such as Sn1 counts that element's sites, in the structure's order.", "The formation energy is relative to bcc Ba, fcc Al and grey Sn.", "Our list of phases has no other structure of this formula, so none was compared.", "r²SCAN puts grey tin, the reference for Sn, about 0.1 eV per atom too far below white tin, the metal (against the real difference in Mehl et al., arXiv:2010.07168). So a metal's formation energy can be about 0.1 eV too high for each Sn atom, as our fit to measured intermetallics also finds, with a wide scatter. That changes its energy above the hull only where elemental Sn is a competing phase."], "structure": {"cell": {"a": 5.334, "c": 10.448}, "sites": [["Ba", "2a", 0, 0, 0], ["Al", "2a", 0, 0, 0.3536], ["Sn", "2a", 0, 0, 0.6182], ["Sn", "4b", 0, 0.5, 0.2512]], "relaxed_in": "r²SCAN", "before_relaxation": {"source": "a calculated one from the Alexandria database", "space_group": "Fmm2", "cell": {"a": 7.427, "b": 7.762, "c": 10.523}, "sites": [["Ba", "4a", 0, 0, 0], ["Al", "4a", 0, 0, 0.3522], ["Sn", "4a", 0, 0, 0.6165], ["Sn", "8b", 0.25, 0.25, 0.2514]]}}, "values": {"formation_energy_eV_per_atom": -0.359, "energy_above_hull_meV_per_atom": 58, "cohesive_energy_eV_per_atom": 3.44, "band_gap_eV": 0.0, "states_at_fermi_level_per_eV_per_atom": 0.35, "unenhanced_sommerfeld_coefficient_mJ_per_K2_per_mol_of_atoms": 0.82, "density_g_per_cm3": 5.81, "volume_Å3_per_atom": 29.73, "magnetic_order": "none", "formation_energy_with_spin_orbit_eV_per_atom": -0.36, "band_gap_with_spin_orbit_eV": 0.0, "states_at_fermi_level_with_spin_orbit_per_eV_per_atom": 0.35, "dimensions_of_bonding": 3, "is_polar": true, "nearest_neighbours_Å": {"Al–Sn": 2.76, "Ba–Al": 3.69}, "neighbours": {"Ba": "5 Al (1 at 3.69 and 4 at 4.07 Å) and 13 Sn at 3.72 to 3.99 Å", "Al": "5 Sn (1 at 2.76 and 4 at 2.87 Å) and 5 Ba (1 at 3.69 and 4 at 4.07 Å)", "Sn1": "1 Al at 2.76 Å, 4 Sn at 3.01 Å and 5 Ba (4 at 3.97 and 1 at 3.99 Å)", "Sn2": "2 Al at 2.87 Å, 2 Sn at 3.01 Å and 4 Ba (2 at 3.72 and 2 at 3.74 Å)"}, "lowest_mixture_of_other_formulas": [{"formula": "BaSn2", "space_group": "P-3m1", "share_of_atoms": 0.6, "formation_energy_eV_per_atom": -0.696, "structure_is_from": "the Materials Project"}, {"formula": "Al", "share_of_atoms": 0.2}, {"formula": "Sn", "share_of_atoms": 0.2}], "energy_above_that_mixture_meV_per_atom": 58}, "notes_on_the_results": {"notes": ["The crystal's relaxation began in space group Fmm2 with 5 atoms in the primitive cell, and ended within 0.03 Å of the higher symmetry of space group I4mm.", "No moments survive from a start with parallel spins."]}, "run_times": {"relaxation_and_ground_state": ["The learned potential PET-MAD, first guess at the structure, which DFT may not use (5 atoms): 10 s on 4 vCPUs (Intel Xeon).", "r²SCAN single point, 4 runs (5 atoms): from 8 s (245 k-points, light settings) to 27 s (600 k-points) on 4 vCPUs (Intel Xeon), summing to 62 s.", "r²SCAN relaxation, 2 runs (5 atoms, 245 k-points): 18 s (5 steps) and 32 s (6 steps) on 4 vCPUs.", "r²SCAN relaxation (5 atoms, 600 k-points, 6 steps): 7 s on 16 vCPUs (AMD EPYC).", "r²SCAN single point with band energies (5 atoms, 288 k-points, bands at 280 k-points): 7 s on 16 vCPUs (AMD EPYC).", "r²SCAN single point with density of states (5 atoms, 128 k-points, 1,024-point k-mesh for the density of states): 34 s on 4 vCPUs (Intel Xeon).", "r²SCAN+SOC single point with density of states (5 atoms, 128 k-points, 1,024-point k-mesh for the density of states): 14 s on 16 vCPUs (AMD EPYC).", "Together these used 18 vCPU-minutes."]}}